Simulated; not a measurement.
{"fragment": "CH3CCCCH3", "formula": "C5H6", "face": "RuAl(100)", "about": "Part of a network of reactions for the thermal atomic layer deposition of RuAl on itself. The slab was cut from the crystal at rev-vdW-DF2's lattice (a = 2.993 Å), and is 8.8 Å thick, with its lowest 57% of atoms held and Al outermost. In rev-vdW-DF2 it had the lowest surface energy of 8 endings of 5 low-index faces that aren't polar, each in its smallest cell, at chemical potentials midway between those of the film's equilibria with its two neighbouring solids. In rev-vdW-DF2's tests of this slab with Cl, CO and an adatom, a finer k-mesh than the energies' moved an energy of adsorption by up to 0.02 eV (0.9%), a wider cell (where the site was the same) by 0.02 eV (0.9%), and more held layers by 0.02 eV (1.2%), where the percentages are of those energies' mean size.", "method": "Plane-wave PAW DFT. rev-vdW-DF2 made the structures and vibrations, from starts that learned potentials proposed, and r²SCAN+rVV10, optB88-vdW and RPBE are single points on those structures. optB88-vdW is close kin to rev-vdW-DF2, so their agreement shows little, and RPBE has no dispersion, so it binds large fragments too weakly. A star marks what is adsorbed. Each fragment is alone in its cell on a clean face, where a film that grows is crowded and rough. Energies are electronic, with no zero-point energy unless they say so. The slab is Al48Ru36, with its lowest 48 atoms held, in a cell of 1.07 nm² by 25 Å, with a dipole correction. Its k-mesh is 2×2 shifted for structures and 3×3 for energies, which are extrapolated from a Gaussian smearing of 0.2 eV. Each energy had a search for lower electronic states. rev-vdW-DF2's also tested for a magnet, and the other methods have spin only where it found one. Free molecules and solids were relaxed in rev-vdW-DF2 too, in cells and meshes of their own, and each method has one cutoff for them and the slab. Atoms count as bonded within 1.22 times the sum of their covalent radii plus 0.1 Å, and hollows of different stacking aren't told apart. Wavenumbers are with the slab held still, so by the reduced mass the stretch of a bond to one of its atoms is too low, by up to about half where that atom is much the lighter.", "search": "The learned potential PET-MAD relaxed 112 starts, which were made by docking it at random sites. It then tried 96 changes to the lowest. Another learned potential relaxed 144 more starts. DFT relaxed 4 of the proposed structures.", "known_errors": ["Against 9 binding energies of H, O and small molecules on Ru, Rh and Ir, derived from measurements, the mean absolute error was 0.33 eV (29% of the mean size) in rev-vdW-DF2, 0.49 (43%) in r²SCAN+rVV10, 0.33 (29%) in optB88-vdW and 0.29 (25%) in RPBE. In rev-vdW-DF2, all of them were too strong. RPBE's error is mostly that of NH₃ and two alkanes, which it binds too weakly or not at all. In rev-vdW-DF2, 7 differences between them of over 0.2 eV (0.61 on average) were 25% off, and 100% had the right sign. So rev-vdW-DF2 missed our pass mark (0.2 eV and 25%, with differences under 50% off and 85% right in sign). Trends between faces are barely tested. No measured case had a halogen, a precursor or a large ligand, or was on Mo or a compound.", "A random 75 early fragments were searched again, about three times as hard and from another seed. In rev-vdW-DF2 that found a state over 0.1 eV lower (3% of a mean formation energy) in 6 of them, by at most 0.8 eV. The larger ones among them had had about 50 to 65 starts on PET-MAD, where later ones have 112."], "formation_energy_eV": {"reaction": "5 CH4(g) → CH3CCCCH3* + 7 H2(g)", "rev-vdW-DF2": 5.38, "r²SCAN+rVV10": 6.23, "optB88-vdW": 5.21, "RPBE": 6.58, "range": "1.37 eV, 23% of their mean size (1.02 eV without RPBE)", "signs": "agree"}, "in_rev-vdW-DF2": {"bonded": "C to 1 Al; C to 2 Al", "bonds_to_the_slab_Å": {"C5–Al(s)": [2.06], "C7–Al(s)": [2.09, 2.51]}, "own_bonds_Å": {"C1–C5": 1.51, "C5–C6": 1.32, "C6–C7": 1.34, "C7–C8": 1.52}, "bader_charge_e": -1.59, "bader_charges_e": {"C1": 0.04, "C5": -0.54, "C6": -0.41, "C7": -0.67, "C8": 0.04}, "work_function_eV": {"clean": 3.36, "with_it": 3.54}, "largest_move_of_a_slab_atom_Å": 0.23, "poses_and_their_eV_above_it_on_the_structures_mesh": [["C to 1 Al; C to 2 Al", 0.0], ["C to 2 Al; C to 1 Al", 0.0], ["C to 1 Al (×2)", 0.0], ["C to 2 Al (×2); C to 4 Al and 1 Ru", 0.01]], "structure_Å": "C1 0.00 0.00 3.02; H2 -0.29 -0.84 3.67; H3 0.26 0.85 3.66; H4 0.91 -0.32 2.48; C5 -1.12 0.31 2.06; C6 -1.95 1.33 2.16; C7 -2.76 2.37 1.94; C8 -3.90 2.71 2.89; H9 -4.72 3.22 2.36; H10 -4.31 1.83 3.41; H11 -3.54 3.42 3.66; Al(s) -1.38 -0.58 0.21; Al(s) -2.27 3.44 0.21; Al(s) -3.81 1.11 0.04"}, "run_times": ["a search for a fragment's poses with the learned potential PET-MAD (95 atoms): 624 s on 16 vCPUs (AMD EPYC).", "relaxations with a learned potential, and not DFT (95 atoms): 20 s on one shared H100.", "rev-vdW-DF2 relaxation of a slab, 5 runs (84 to 95 atoms): 28 to 337 s each on 16 vCPUs (AMD EPYC, Intel Xeon).", "rev-vdW-DF2 single point on a slab, with a search for lower electronic states, 4 runs (84 to 95 atoms): 19 to 357 s each on 16 vCPUs (AMD EPYC).", "r²SCAN+rVV10 single point on a slab, with a search for lower electronic states, 2 runs (84 to 95 atoms): 89 to 208 s each on 16 vCPUs (AMD EPYC).", "optB88-vdW single point on a slab, with a search for lower electronic states, 2 runs (84 to 95 atoms): 42 to 69 s each on 16 vCPUs (AMD EPYC).", "RPBE single point on a slab, with a search for lower electronic states, 2 runs (84 to 95 atoms): 21 to 50 s each on 16 vCPUs (AMD EPYC).", "rev-vdW-DF2 force constants of an adsorbate by finite differences in the DFT code, 2 runs (95 atoms): 662 to 727 s each on 16 vCPUs (AMD EPYC)."]}